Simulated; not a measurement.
{"formula": "Hf2ON2", "space_group": "I4/mmm", "property": "lattice thermal conductivity", "of": {"temperature_K": 600}, "method": {"name": "the phonons' Boltzmann equation with three-phonon, four-phonon and isotope scattering, and wave-like tunnelling between branches, on forces from r²SCAN", "program": "The DFT code, phono3py 4.13 and FourPhonon 1.3, with our own scripts for the force constants", "known_error": "In our test of r²SCAN near 300 K on 44 crystals that are bonded in three dimensions, it lay typically 13% above single crystals' measured values and 50% above polycrystals', and one in ten was off by a factor of 2."}, "notes": ["The crystal is taken as perfectly ordered, and any mixing of its elements on one kind of site, as in a solid solution, would usually lower the conductivity, and greatly if their masses differ widely.", "The conductivity is a mean over directions, for the perfect lattice as it is at 0 K, whether or not that survives to this temperature.", "The force constants were fitted to the forces in 102 randomly displaced supercells, with Born charges found by perturbation theory with r²SCAN.", "The strongest bonds set the cubic forces' share, which says little of a loosely held atom.", "The carriers' medians are weighted by the heat that each mode carries, and that of the free path needn't be the product of the other two. These medians follow whichever modes still carry the heat, so more scattering can raise them.", "Branches are counted from the lowest at each wavevector.", "The phonons' mesh has 2,890 wavevectors, and a listed mode's share of the heat is that of all its equivalent wavevectors together. The modes nearest Γ also stand for the longer waves that the mesh misses, so their shares, and those of the lowest frequencies, depend on the mesh. The four-phonon rates are sampled at random, so the lifetime and share of a mode that is scattered mostly that way can be far off.", "Tunnelling between branches is in the conductivity, and is left out of the shares of the heat and of the medians. Tunnelling isn't calculated again for any figure in grains, with one isotope or without four-phonon scattering.", "The grains' walls are taken to scatter every phonon.", "Wavevectors q are in the reciprocal axes of the conventional cell.", "The values leave out spin–orbit coupling.", "The remaining notes are on the crystal's structure and ground state.", "The gap in r²SCAN is typically 20 to 30% too narrow, by our tests."], "structure": {"cell": {"a": 3.991, "c": 10.852}, "sites": [["Hf", "4e", 0, 0, 0.179], ["O", "2a", 0, 0, 0], ["N", "4d", 0, 0.5, 0.25]], "relaxed_in": "r²SCAN", "starting_structure": "a calculated one from the Open Quantum Materials Database"}, "values": {"conductivity_W_per_m_K": 12, "conductivity_by_axis_W_per_m_K": {"a": 14, "b": 14, "c": 8.4}, "isotopically_pure_conductivity_W_per_m_K": 12, "conductivity_in_100_nm_grains_W_per_m_K": 7.5, "lattice_thermal_diffusivity_mm2_per_s": 5.4, "isochoric_heat_capacity_MJ_per_m3_K": 2.2, "heat_carriers": {"median_free_path_nm": 48, "median_speed_km_per_s": 3.3, "median_lifetime_ps": 15, "percent_of_heat_capacity_that_carries_half_the_heat": 1.8}, "frequency_below_which_heat_is_carried_cm-1": {"50%": 62, "90%": 374}, "percent_of_heat_by_frequency_cm-1": {"0 to 50": 41, "50 to 100": 32, "100 to 150": 8, "150 to 200": 4, "200 to 250": 2, "250 to 300": 0, "300 to 350": 1, "350 to 400": 2, "400 to 450": 2, "450 to 500": 2, "over 500": 5}, "percent_of_heat_by_branch": {"1": 26, "2": 42, "3": 11, "4": 3, "5": 2, "6": 1, "7 to 15": 14}, "modes_that_carry_the_most_heat": [{"branch": 2, "at": "q = (1/17, 0, 0)", "equivalent_wavevectors": 4, "frequency_cm-1": 21, "speed_km_per_s": 4.1, "lifetime_ps": 290, "percent_of_heat": 4.8}, {"branch": 2, "at": "q = (1/17, 0, 1/5)", "equivalent_wavevectors": 8, "frequency_cm-1": 23, "speed_km_per_s": 3.8, "lifetime_ps": 160, "percent_of_heat": 4.7}, {"branch": 1, "at": "q = (1/17, 0, 0)", "equivalent_wavevectors": 4, "frequency_cm-1": 9, "speed_km_per_s": 1.8, "lifetime_ps": 530, "percent_of_heat": 1.6}, {"branch": 3, "at": "q = (1/17, 0, 0)", "equivalent_wavevectors": 4, "frequency_cm-1": 25, "speed_km_per_s": 4.9, "lifetime_ps": 56, "percent_of_heat": 1.3}, {"branch": 2, "at": "q = (2/17, 0, 1/5)", "equivalent_wavevectors": 8, "frequency_cm-1": 42, "speed_km_per_s": 3.7, "lifetime_ps": 64, "percent_of_heat": 1.3}, {"branch": 2, "at": "q = (1/17, 0, 2/5)", "equivalent_wavevectors": 8, "frequency_cm-1": 29, "speed_km_per_s": 3.3, "lifetime_ps": 78, "percent_of_heat": 1.2}, {"branch": 2, "at": "q = (2/17, 1/17, 1/5)", "equivalent_wavevectors": 16, "frequency_cm-1": 37, "speed_km_per_s": 3.6, "lifetime_ps": 32, "percent_of_heat": 1.2}, {"branch": 2, "at": "q = (1/17, 1/17, 1/5)", "equivalent_wavevectors": 8, "frequency_cm-1": 29, "speed_km_per_s": 3.3, "lifetime_ps": 58, "percent_of_heat": 1.1}], "heat_capacity_weighted_anharmonic_linewidth_percent_of_frequency": 3.1, "cubic_forces_at_classical_thermal_displacements_percent_of_harmonic": 18, "four_phonon_percent_of_heat_carrying_phonons_scattering": 17, "tunnelling_percent_of_conductivity": 3}, "ground_state": {"method": "r²SCAN", "program": "dft", "energy_above_hull_meV_per_atom": 46, "magnetic_order": "none"}, "notes_on_the_results": {"notes": ["The conductivity would be 23% higher without four-phonon scattering, and 3% lower in the relaxation-time approximation.", "Our own correction for the longest sound waves, which phono3py's mesh samples poorly, gives 8% of the conductivity.", "A separate calculation of its harmonic spectrum, by frozen waves, found no imaginary mode at its own wavevectors.", "The remaining notes are on the crystal's structure and ground state.", "The crystal's relaxation began in space group C2/m with 5 atoms in the primitive cell, and ended within 0.03 Å of the higher symmetry of space group I4/mmm.", "The crystal lies 46 meV per atom above another structure of this formula, one from the Materials Project in space group P1."]}, "run_times": {"this_property": ["Drawing of randomly displaced supercells: 1 s on 4 vCPUs (Intel Xeon).", "r²SCAN single point, 104 runs: from 6 s (20 atoms, 6 k-points) to 27 s (30 atoms, 12 k-points) on 4 vCPUs (AMD EPYC), summing to 25 min.", "r²SCAN single point, 2 runs (30 atoms, 20 k-points): 13 to 15 s each on 16 vCPUs.", "r²SCAN DFPT permittivity and Born charges with their ground state (5 atoms, 192 k-points, 768-point k-mesh for the field's response in a reduced basis): 5.5 min on 4 vCPUs (AMD EPYC).", "phono3py and FourPhonon, phonon Boltzmann transport with three-phonon scattering and randomly sampled four-phonon processes, after a fit of force constants to given forces (5 atoms, 2,890 three-phonon q-points): 2.9 min on 16 vCPUs (Intel Xeon).", "Together these used 2.9 vCPU-hours."]}}